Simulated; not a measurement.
{"formula": "MnGaTaO6", "space_group": "P4_2nm", "property": "lattice thermal conductivity", "of": {"temperature_K": 600}, "method": {"name": "the phonons' Boltzmann equation with three-phonon, four-phonon and isotope scattering but none by spins, and wave-like tunnelling between branches, on forces from r²SCAN+U", "program": "The DFT code, phono3py 4.13 and FourPhonon 1.3, with our own scripts for the force constants", "known_error": "In our test of r²SCAN near 300 K on 44 crystals that are bonded in three dimensions, it lay typically 13% above single crystals' measured values and 50% above polycrystals', and one in ten was off by a factor of 2. None of those was a metal or a magnet, or held hydrogen."}, "notes": ["The crystal is taken as perfectly ordered, and any mixing of its elements on one kind of site, as in a solid solution, would usually lower the conductivity, and greatly if their masses differ widely.", "The conductivity is a mean over directions, for the perfect lattice as it is at 0 K, whether or not that survives to this temperature.", "The force constants were fitted to the forces in 40 randomly displaced supercells, with Born charges found by perturbation theory with PBEsol+U, on the crystal as relaxed in that, with a U of 3.9 eV on Mn.", "The forces are those of the antiferromagnetic state that was calculated, at 0 K. Heat that the spins carry is left out, and so is their scattering of phonons. That scattering would lower the lattice's part, above all where the spins are disordered. In our test at 300 K, MnF₂, MnO and MnTe, and NiO and Fe₂O₃ with a U, came out at 0.7 to 1.4 times their measured conductivities, but Cr₂O₃ at 3.4 times.", "The strongest bonds set the cubic forces' share, which says little of a loosely held atom.", "The carriers' medians are weighted by the heat that each mode carries, and that of the free path needn't be the product of the other two. These medians follow whichever modes still carry the heat, so more scattering can raise them.", "Branches are counted from the lowest at each wavevector.", "The phonons' mesh has 405 wavevectors, and a listed mode's share of the heat is that of all its equivalent wavevectors together. The modes nearest Γ also stand for the longer waves that the mesh misses, so their shares, and those of the lowest frequencies, depend on the mesh.", "Tunnelling between branches is in the conductivity, and is left out of the shares of the heat and of the medians.", "The heat capacity and the diffusivity too are the vibrations' alone.", "Wavevectors q are in the reciprocal axes of the conventional cell.", "The values leave out spin–orbit coupling.", "The remaining notes are on the crystal's structure and ground state.", "In our tests on oxides, the gap in r²SCAN with a U missed measured ones by 0.5 eV on average, and was about as often too wide as too narrow.", "r²SCAN+U can choose the wrong magnetic order, or give one to a crystal that really has none."], "structure": {"cell": {"a": 4.565, "c": 8.905}, "sites": [["Mn", "2a", 0, 0, 0], ["Ga", "2a", 0, 0, 0.3319], ["Ta", "2a", 0, 0, 0.6653], ["O", "4c", 0.1912, 0.1912, 0.1617], ["O", "4c", 0.1933, 0.1933, 0.8374], ["O", "4c", 0.2044, 0.2044, 0.5012]], "relaxed_in": "r²SCAN+U (U = 1.7 eV on Mn)", "starting_structure": "a calculated one from the Alexandria database"}, "values": {"conductivity_W_per_m_K": 4.9, "conductivity_by_axis_W_per_m_K": {"a": 4.8, "b": 4.8, "c": 5.0}, "isotopically_pure_conductivity_W_per_m_K": 4.9, "conductivity_in_100_nm_grains_W_per_m_K": 3.7, "conductivity_by_axis_within_one_100_nm_grain_W_per_m_K": {"a": 3.8, "b": 3.8, "c": 3.5}, "frequency_below_which_heat_is_carried_in_100_nm_grains_cm-1": {"50%": 91, "90%": 300}, "percent_of_heat_by_the_lowest_three_branches_in_100_nm_grains": 57, "lattice_thermal_diffusivity_mm2_per_s": 1.3, "isochoric_heat_capacity_MJ_per_m3_K": 3.67, "heat_carriers": {"median_free_path_nm": 24, "median_speed_km_per_s": 3.4, "median_lifetime_ps": 6.2, "percent_of_heat_capacity_that_carries_half_the_heat": 0.48}, "frequency_below_which_heat_is_carried_cm-1": {"50%": 67, "90%": 246}, "percent_of_heat_by_frequency_cm-1": {"0 to 50": 25, "50 to 100": 42, "100 to 150": 15, "150 to 200": 4, "200 to 250": 4, "250 to 300": 2, "300 to 350": 2, "over 350": 5}, "percent_of_heat_by_branch": {"1": 32, "2": 16, "3": 19, "4": 3, "5": 9, "6": 2, "7 to 54": 18}, "modes_that_carry_the_most_heat": [{"branch": 3, "at": "q = (1/9, 0, 0)", "equivalent_wavevectors": 4, "frequency_cm-1": 53, "speed_km_per_s": 6.3, "lifetime_ps": 15, "percent_of_heat": 6.1}, {"branch": 3, "at": "q = (0, 0, 1/5)", "equivalent_wavevectors": 2, "frequency_cm-1": 60, "speed_km_per_s": 7.9, "lifetime_ps": 20, "percent_of_heat": 5.7}, {"branch": 1, "at": "q = (1/9, 0, 0)", "equivalent_wavevectors": 4, "frequency_cm-1": 33, "speed_km_per_s": 3.9, "lifetime_ps": 32, "percent_of_heat": 5.0}, {"branch": 1, "at": "q = (1/9, 0, 1/5)", "equivalent_wavevectors": 8, "frequency_cm-1": 42, "speed_km_per_s": 3.7, "lifetime_ps": 20, "percent_of_heat": 4.5}, {"branch": 1, "at": "q = (1/9, 1/9, 0)", "equivalent_wavevectors": 4, "frequency_cm-1": 32, "speed_km_per_s": 2.7, "lifetime_ps": 64, "percent_of_heat": 4.0}, {"branch": 1, "at": "q = (1/9, 1/9, 1/5)", "equivalent_wavevectors": 8, "frequency_cm-1": 43, "speed_km_per_s": 3.1, "lifetime_ps": 23, "percent_of_heat": 3.3}, {"branch": 3, "at": "q = (1/9, 0, 1/5)", "equivalent_wavevectors": 8, "frequency_cm-1": 80, "speed_km_per_s": 5.7, "lifetime_ps": 5.0, "percent_of_heat": 2.7}, {"branch": 2, "at": "q = (1/9, 0, 1/5)", "equivalent_wavevectors": 8, "frequency_cm-1": 52, "speed_km_per_s": 4.4, "lifetime_ps": 7.8, "percent_of_heat": 2.6}], "heat_capacity_weighted_anharmonic_linewidth_percent_of_frequency": 4.0, "cubic_forces_at_classical_thermal_displacements_percent_of_harmonic": 19, "four_phonon_percent_of_heat_carrying_phonons_scattering": 8, "tunnelling_percent_of_conductivity": 15}, "ground_state": {"method": "r²SCAN+U", "program": "dft", "energy_above_hull_meV_per_atom": 26, "magnetic_order": "antiferromagnetic"}, "notes_on_the_results": {"notes": ["The conductivity would be 8% higher without four-phonon scattering, and unchanged in the relaxation-time approximation.", "Our own correction for the longest sound waves, which phono3py's mesh samples poorly, gives 15% of the conductivity.", "The grains' walls are taken to scatter every phonon. The conductivity in grains includes 0.73 W/(m K) of tunnelling, which was calculated again with the walls' scattering added to the modes' widths. The values by axis within one grain include tunnelling.", "Tunnelling isn't calculated again for the mean values without four-phonon scattering and with one isotope of each element, but is held at 0.73 W/(m K).", "By the fitted force constants, the lowest optical mode at Γ is 77 cm⁻¹, moving the atoms mostly perpendicular to c, with 78% of its kinetic energy on Ta and 14% on Ga; and the lowest mode of the waves that double the cell, at Z, is 63 cm⁻¹, moving the atoms mostly perpendicular to c, with 66% of its kinetic energy on Ta, 14% on Ga and 11% on O. A mode can be low because its atoms are heavy, so these shares needn't show which atom is held most loosely.", "A separate calculation of its harmonic spectrum, by frozen waves, found no imaginary mode at its own wavevectors."]}, "run_times": {"this_property": ["Drawing of randomly displaced supercells: 2 s on 4 vCPUs (AMD EPYC).", "r²SCAN+U single point, 44 runs (spin-polarised): from 24 s (108 atoms, 6 k-points) to 3.9 min (180 atoms, 12 k-points) on 16 vCPUs, summing to 60 min.", "PBEsol+U single point (36 atoms, 32 k-points, spin-polarised): 21 s on 4 vCPUs (AMD EPYC).", "PBEsol+U single point, 2 runs (36 atoms, spin-polarised): 22 s (128 k-points) and 22 s (147 k-points) on 16 vCPUs (AMD EPYC).", "PBEsol+U relaxation (36 atoms, 75 k-points, spin-polarised, 5 steps): 27 s on 16 vCPUs (AMD EPYC).", "PBEsol+U single point with band energies, 2 runs (36 atoms, 147 k-points, spin-polarised): 21 s (bands at 3 k-points) and 36 s (bands at 38 k-points) on 16 vCPUs (AMD EPYC).", "PBEsol+U DFPT permittivity and Born charges with their ground state (36 atoms, 75 k-points, further k-points of its own for the field's response, spin-polarised): 1.9 min on 16 vCPUs (AMD EPYC).", "phono3py and FourPhonon, phonon Boltzmann transport with three-phonon scattering and randomly sampled four-phonon processes, after a fit of force constants to given forces (18 atoms, 405 three-phonon q-points): 3.1 min on 16 vCPUs (AMD EPYC).", "Together these used 18 vCPU-hours."]}}